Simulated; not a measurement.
{"formula": "TaNi4Rh", "space_group": "F-43m", "property": "magnetic moments under pressure", "method": {"name": "r²SCAN, from cells of slightly less and more volume with the shape and atoms relaxed, at 0 K", "program": "dft", "known_error": "In our tests of r²SCAN on three strongly magnetic metals, the net moment's fall with pressure was within 12% of the measured one in two of them, but three times too small in YFe₂, and in 29 crystals whose d ln m/d ln V was 1 or more, another meta-GGA found no magnetic order in half, and typically differed by a factor of two in the rest."}, "notes": ["The values leave out spin–orbit coupling.", "The remaining notes are on the crystal's structure and ground state.", "The magnetic orders were compared without spin–orbit coupling, which is strong on Rh, and can change which is lowest."], "caution": "The crystal's structure or ground state is in some doubt; see the notes after the results.", "values": {"log_moment_slope_with_log_volume": 2.54, "hydrostatic_bulk_modulus_GPa": 252}, "structure": {"cell": {"a": 6.597}, "sites": [["Ta", "4a", 0, 0, 0], ["Ni", "16e", 0.6241, 0.6241, 0.6241], ["Rh", "4c", 0.25, 0.25, 0.25]], "relaxed_in": "r²SCAN", "starting_structure": "a calculated one from the Alexandria database"}, "ground_state": {"method": "r²SCAN", "program": "dft", "energy_above_hull_meV_per_atom": 3, "magnetic_order": "ferromagnetic"}, "notes_on_the_results": {"notes": ["With 2% less and more volume (steps of 0.02 in ln V), and the shape and atoms relaxed, in the same magnetic order, the pressure changes by +5.27 and −4.80 GPa, which is a bulk modulus of 252 GPa.", "The integral of the spin density's size, which is 0.39 μB per atom, changes by −5.25% when squeezed and by +4.91% when stretched, so d ln m/d ln V is 2.54. The net moment changes by −0.074 and +0.066 μB per formula unit.", "The remaining notes are on the crystal's structure and ground state.", "DFT often gives a metal weak moments that the real one lacks, so this one's may not be real."]}, "run_times": {"this_property": ["r²SCAN relaxation in a fixed cell, 3 runs (6 atoms, 11×11×11 k-mesh, spin-polarised, 3 steps): 12 to 16 s each on 16 vCPUs (AMD EPYC), summing to 41 s."]}}